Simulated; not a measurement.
{"formula": "Sr3Ru2O7", "space_group": "I4/mmm", "property": "surface energy and work function", "of": {"face": "(1 0 1)", "termination": "half a plane of Sr, with O at 0.37 Å, Sr at 0.71 Å and O at 1.18 Å beneath it as cut"}, "method": {"name": "r²SCAN on a slab", "program": "dft", "known_error": "In our r²SCAN tests on four faces of Fe and Ni, work functions were 0.25 to 1.0 eV too low, and Fe's mean surface energy matched measurement; other magnets' are untested."}, "notes": ["The slab was started in the crystal's magnetic order, and no other was tried at the face.", "The surface stress is rough: in our test on one face of a metal, it went from 0.8 to 1.9 N/m with the mesh and the thickness.", "The moments are sizes, for each element's outermost atoms, however deep those lie. Each is within a sphere whose radius is about 0.4 of its atom's shortest bond, so a change in that bond at the face changes the value by that alone.", "The cut leaves half of one plane on each side, and a face that ends in a whole plane can have very different values.", "The cut breaks 29.5 Sr–O (2.65 to 2.80 Å) and 4.9 Ru–O (1.97 Å) bonds per nm², for the two new faces together.", "The slab is bare and stoichiometric. A learned potential (PET-OMat) chose its cut and starting positions, from which r²SCAN relaxed it, with its middle held. A reconstruction may have been missed, and no other thickness was tried.", "The remaining notes are on the crystal's structure and ground state.", "A real form can lie above another if it is made at high pressure or temperature. DFT can also misrank two forms, as r²SCAN puts rutile above anatase, and hcp Co above bcc.", "Without a U, r²SCAN can turn an insulating oxide or halide with moments into a metal.", "r²SCAN can give a metal moments that are too large, or that the real one lacks, and can choose the wrong order."], "caution": "Some of these results are doubtful; see the notes after them.", "structure": {"cell": {"a": 3.942, "c": 20.277}, "sites": [["Sr", "2a", 0, 0, 0], ["Sr", "4e", 0, 0, 0.1837], ["Ru", "4e", 0, 0, 0.4024], ["O", "2b", 0, 0, 0.5], ["O", "4e", 0, 0, 0.3043], ["O", "8g", 0, 0.5, 0.0964]], "relaxed_in": "r²SCAN", "starting_structure": "a calculated one from the Materials Project", "slab": {"atoms": 72, "thickness_A": 11.6, "surface_cell": {"a": 7.88, "b": 10.51, "gamma": 100.8}}}, "values": {"surface_energy_J_per_m2": 1.1, "work_function_eV": 2.77, "tensile_surface_stress_averaged_over_directions_N_per_m": 1.5, "outer_atoms_move_out_from_slab_middle_A": {"Sr": -0.31}, "moment_within_spheres_of_topmost_atoms_μB": {"Ru": 1.77}, "their_moment_within_spheres_in_the_crystal_μB": {"Ru": 1.14}}, "ground_state": {"method": "r²SCAN", "program": "dft", "energy_above_hull_meV_per_atom": 6, "magnetic_order": "ferromagnetic", "kind_of_order_is_decided_in_this_method": false}, "notes_on_the_results": {"notes": ["Relaxed in a learned potential, the crystal itself gains a little by distorting, which may have lowered this surface energy by up to 0.06 J/m².", "Another cut of this face gives 1.21 J/m², as the mean of its two sides.", "The remaining notes are on the crystal's structure and ground state.", "The crystal lies 6 meV per atom above another structure of this formula, one from the Materials Project in space group Ccce.", "The magnetic order is undecided, since the lowest states are too close to rank with confidence.", "The ground state leaves out spin–orbit coupling, which is strong on Ru, and can change or remove the moments, and with them the order and any gap."]}, "run_times": {"this_property": ["The learned potential PET-OMat, first guess at the structure, which DFT may not use (12 atoms): 6 s on 4 vCPUs (AMD EPYC).", "The learned potential PET-OMat, screening and relaxations of candidate slabs, 4 runs: from 92 s (at most 96 atoms, 1 face) to 5.1 min (at most 96 atoms, 13 faces) on 16 vCPUs, summing to 11 min.", "r²SCAN relaxation in a fixed cell, 4 runs (spin-polarised, cell with vacuum): from 77 s (24 atoms, 100 k-points, 5 steps) to 1.8 h (96 atoms, 20 k-points, 8 steps) on 16 vCPUs (AMD EPYC), summing to 3.2 h.", "r²SCAN relaxation in a fixed cell (36 atoms, 40 k-points, spin-polarised, cell with vacuum, 8 steps): 37 min on 32 vCPUs (AMD EPYC).", "r²SCAN single point, 8 runs (spin-polarised): from 48 s (12 atoms, 1,372 k-points) to 14 min (48 atoms, 70 k-points, cell with vacuum) on 16 vCPUs (AMD EPYC), summing to 34 min.", "r²SCAN single point, 2 runs (42 k-points, spin-polarised, cell with vacuum): 7.1 min (72 atoms) and 11 min (96 atoms) on 32 vCPUs (AMD EPYC).", "r²SCAN relaxation in a fixed cell, with its SCF unconverged (36 atoms, 40 k-points, spin-polarised, cell with vacuum, 1 step): 23 min on 16 vCPUs (AMD EPYC).", "Together these used 98 vCPU-hours.", "These runs were for 5 cuts of its faces together."]}}